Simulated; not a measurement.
{"formula": "VCoRu2", "space_group": "P4/mmm", "property": "optical response and colour of a metal", "method": {"name": "r²SCAN", "program": "dft", "known_error": "In our tests on 21 metals, its reflectance near 633 nm missed the measured one by 4 percentage points in the median, but by 19 to 28 in copper, TiN and AuAl₂, and in an earlier test by 38 in VN."}, "notes": ["The spectrum is that of independent particles, without local fields or spin–orbit coupling. The free electrons' damping isn't calculated, but taken as 0.1 eV. The transitions between bands are smeared by 0.1 eV, and their lifetimes, which would smooth peaks and dips, are left out.", "A reflectance is a flat surface's at normal incidence, and the colour is that of its mirror reflection in daylight. They and ε are means over polarisations. The film is free-standing and has that mean ε, and the sunlight is AM1.5G. The sphere is far smaller than the wavelength, and a value for a range is a mean over photon energy.", "These are the figures of the magnetic order that is given, and can change much with that order. The plasma energy and colour can be far off if the moments are false. Its magnetic order, with its orbitals, has less symmetry than the structure, and so adds to any difference between polarisations. Domains, or warmth, would average that part out.", "The lowest plasmon is taken as the first energy at which ε₁ rises through zero with an ε₂ under 2, or under 5 if that zero is sharp. The strongest peak of energy loss can lie far higher. Over 8 eV ε₁ often grazes zero, so the plasmon can be many eV wide, and another zero could have counted. Its energy hasn't been tested against measurement.", "The remaining notes are on the crystal's structure and ground state.", "r²SCAN puts the magnetic metals Cr, Fe and Co too low in energy beside many of their compounds, so one that has been made can seem unstable, most of all where that element is among its competing phases.", "r²SCAN can give a metal moments that are too large, or that the real one lacks, and can choose the wrong order."], "caution": "The crystal's structure or ground state is in some doubt; see the notes after the results.", "values": {"unscreened_plasma_energy_of_free_electrons_eV": 5.53, "least_unscreened_plasma_energy_over_polarisations_eV": 4.82, "polarisation_of_plasmon_and_onset": "along c", "lowest_plasmon_eV": 11.95, "interband_onset_eV": null, "reflectance_percent": {"450 nm": 69, "550 nm": 73, "633 nm": 71, "650 nm": 71}, "permittivity_at_633_nm": {"ε1": -11, "ε2": 55}, "interband_ε2": {"0.5 eV": 113, "0.75 eV": 70, "1 eV": 66, "1.25 eV": 60, "1.5 eV": 56, "2 eV": 53, "3 eV": 27, "5 eV": 8.0}, "plasmonic_quality_−ε1/ε2_at_633_nm": 0.2, "colour_CIELAB": {"L*": 88, "a*": -1, "b*": 3, "C*": 3}, "sunlight_absorbed_by_an_opaque_piece_percent": 28, "daylight_through_a_10_nm_film_percent": 7, "width_of_hyperbolic_range_eV": 0.0, "absorption_of_a_small_sphere_in_water_um2_per_um3": {"400 to 700 nm": 6.8, "700 to 1350 nm": 2.4}, "mean_interband_ε2_from_800_to_2500_nm": 68}, "structure": {"cell": {"a": 3.746, "c": 3.604}, "sites": [["V", "1a", 0, 0, 0], ["Co", "1c", 0.5, 0.5, 0], ["Ru", "2e", 0, 0.5, 0.5]], "relaxed_in": "r²SCAN", "starting_structure": "a calculated one from the Alexandria database"}, "ground_state": {"method": "r²SCAN", "program": "dft", "energy_above_hull_meV_per_atom": 117, "magnetic_order": "antiferromagnetic"}, "notes_on_the_results": {"notes": ["The free electrons' plasma energy is 5.53 eV (5.4 across c and 5.9 along c). The plasmon is given for light polarised along c, where the crystal conducts best. With the transitions between bands, the lowest plasmon lies at 11.95 eV, where that polarisation's ε₁ rises through zero and ε₂, with the free electrons' part, is 1.8.", "For light polarised along c, the ε₂ of the transitions between bands is already over 1 at 0.3 eV, the lowest energy that is looked at, so no onset is given. A clear window, in which it stays under 1 just above the plasmon, is looked for only where the plasmon lies under 5 eV.", "At 633 nm, depending on the polarisation, it reflects 72% across c and 69% along c, a contrast of 4 points by the unrounded values.", "The absorption of a small sphere of it in water has no strong, clear peak between 0.5 and 5 eV, but rises to 46 μm² per μm³ by 5 eV. The sphere's plasmon needs ε₁ near −3.5 and a small ε₂.", "From 1.31 eV to 1.66 eV, ε₁ is negative for one polarisation and positive for another. But to count as hyperbolic it has to be larger in size than ε₂ in both, and no such range is 0.05 eV wide. Within that stretch it comes nearest at 1.48 eV, where ε is 1.6 + 59i across c and −6.6 + 53i along c.", "The remaining notes are on the crystal's structure and ground state.", "Another structure of this formula, one built by analogy in space group Fm-3m, lies 20 meV per atom below the crystal.", "In its magnetic order, a distortion strains the crystal by up to 0.6%, which is averaged out in the structure that is given."]}, "run_times": {"this_property": ["r²SCAN single point with independent-particle optics (8 atoms, 2,156 k-points, 1,078-point k-mesh for the optics, 138 bands, k·p interpolation between the k-points, spin-polarised): 2.4 min on 16 vCPUs (Intel Xeon)."]}}